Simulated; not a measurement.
{"title": "HCl turning OH into H₂O, on bare bixbyite In₂O₃(111) (after 1 HCl)", "sort": "an anion's removal by an acid", "process": "chemical etching, by neutral molecules or atoms in a vacuum, with no ions, light or solvent", "equation": "*In + *OH + HCl(g) → *In–Cl + H₂O(g)", "notation": "A star marks an atom that is bound to the rest of the solid, a dot a dangling bond, and (g) one molecule or atom in the gas. A cation is written with every halogen that touches it, shared ones included, and without its other anions, so that isn't its valence.", "surface": "bare bixbyite In₂O₃(111). The surface had already been through *In + *O + HCl(g) → *In–Cl + *O–H. Each earlier step gave the lowest such product that a search found, whatever its barrier.", "molecules": ["HCl, hydrogen chloride"], "series": [{"series": "A molecule parts over two of the surface's atoms (the etchant: HCl; the proton's relay: none; the earlier steps: 1 × HCl on one anion; the atoms to which its halves are drawn: a cation and OH)", "what_changes": "the surface and its site", "here": "bare bixbyite In₂O₃(111); In and OH"}, {"series": "A molecule parts over two of the surface's atoms (the etchant: HX; the proton's relay: none; the surface: bare bixbyite In₂O₃(111); the earlier steps: 1 × HX on one O; the atoms to which its halves are drawn: In and OH)", "what_changes": "the halogen X", "here": "Cl"}], "method": {"slab": "The slab was cut from the bulk crystal, with 3 trilayers, of which the lowest is held. Its back is bare and relaxed. For this record DFT relaxed all but the 40 held atoms of the slab's 122 (In₄₈HO₇₂Cl), in a periodic cell of 14.32 by 14.32 Å at 120° (1.78 nm²) that is 25 Å high. The cell's sides and the held atoms' places were set beforehand, with our DFT code, another plane-wave PAW code.", "dft": "Plane-wave PAW DFT in VASP 6.6.1, with a cutoff of 500 eV, the Γ point alone, Gaussian smearing of 0.01 eV and a dipole correction. Each gas is one molecule in a box, at the same cutoff. The PAW datasets are VASP's Cl_h, H_GW, In_d and O_GW_new, whose projectors are applied in real space on slabs. Structures were converged on r²SCAN+rVV10's own forces, to 0.03 eV/Å unless a doubt says otherwise, by our optimiser, in which a learned potential only chooses the next point. A few later relaxations took BFGS steps instead. Each energy is then a single point from a fresh start, with its total moment held at a whole number. Where a closed shell on a slab had orbitals that polarise easily, or a narrow gap, a start with opposed moments was tried too, and a triplet if that won, if the gap was narrow or, in r²SCAN+rVV10, if one atom had filled and empty levels close together. A molecule with a small gap was tried at other total moments. Other methods began from r²SCAN+rVV10's moments, and on a slab kept an open shell's total. The lowest state is given, and that search can miss a lower one. The values in HSE06-D3(BJ), rev-vdW-DF2 and RPBE are such single points on r²SCAN+rVV10's structures, and not those methods' own minima or saddles. RPBE has no dispersion term, so can put a state that dispersion binds, as it does a large adsorbed molecule, far too high. Short launches in RPBE start each run, seed its spins, and print the charges of r²SCAN+rVV10's orbitals, which they then hold still. Their energies and forces, of which VASP can warn, aren't used. HSE06's exact exchange is on VASP's coarser grid (PRECFOCK = Fast), which by an estimate puts about 1% of such cases off by 0.02 to 0.05 eV, or over 10% of a small value.", "search": "Paths were searched with the potential PET-MAD (PET-MAD-S 1.6, learned from r²SCAN without spin), with D3(BJ) added. From 4 choices of reacting atoms it relaxed 240 poses with the bonds half made, tried to climb from 4 of them to saddles, and drove the bonds from 78 other starts, and found 0 paths. The choices were of these sorts: over two bonded atoms; over two atoms that aren't bonded. One of the lowest paths was then tried in DFT. A path, or another reaction altogether, may exist. Beside those counts, a second search from 24 new starts, with another learned potential, offered DFT one further path. The lowest product was also sought by a second search, from new starts. DFT also relaxed an adsorbed form that was built from a like step's. That gave the adsorbed complex.", "zero_point_terms": "They are harmonic, from the vibrations of 19 atoms at and around the reacting bonds, with all the others held. DFT's are from central differences of 0.03 Å, which soften the turning of an X–H, so that a free H₂'s or HF's reads up to about 200i cm⁻¹. "}, "known_errors": ["This sort of step hasn't been checked against measurements. Where 17 saddles from the same search were set against experiments, mostly for small molecules on silicon and metals, r²SCAN+rVV10's energy from the gas was off by 0.38 eV on average (70% of their mean size), and too low in 16. These checks, and any counts of repeated searches, are from calculations in our DFT code, another code. The quickest 26 of 28 steps that were searched afresh in both codes had the same sort of outcome, though in one a search found only a part of the path. Their r²SCAN+rVV10 barriers and other energies differed by a mean 0.018 eV (under 2%), and by at most 0.05 eV but for two reaction energies (0.13 and 0.28 eV), whose searches probably found different products. The other 2 weren't compared.", "In a random 44 steps with a whole barrier, a harder search from another seed moved that by a mean 0.04 eV (3%), and lowered no highest saddle by over 0.05 eV, but in two it found only a barrier 0.3 or 0.5 eV (5 or 48%) higher. Of eight with a partial or stray path, it lowered one by 1.05 eV (75% of those barriers' mean). Of 11 with no barrier, it gave a saddle in one. ", "Energies are electronic ones, extrapolated to no smearing, with no zero-point, thermal or entropy terms and no spin–orbit coupling. They hold for this slab and coverage, and the slab's size wasn't varied for this case.", "A surface that earlier steps prepared may not be in its lowest form. "], "reacting_bonds": {"mechanism_searched": "The molecule's Cl goes to In. Its H goes to OH, which leaves as H₂O.", "where_the_product's_search_began": "over two bonded atoms", "bonds_to_form": ["In95–Cl123", "O118–H124"], "bonds_to_break": ["Cl123–H124"], "bonds_free_to_break_or_stay": ["O118–In95", "O118–In100", "O118–In103"]}, "outcome": "No path for this step was found, so the barrier is unknown. The search ended thus: “It reacted in another way first.” The product is the lowest that a separate search with the potential found, relaxed by DFT.", "values": [{"quantity": "barrier", "definition": "No path was found.", "eV": null}, {"quantity": "adsorption energy", "definition": "The energy of the adsorbed complex less that of the reactants apart. It's negative where the gas binds, before it reacts. Only places near the reacting sites were searched.", "eV": {"r²SCAN+rVV10": -0.61, "HSE06-D3(BJ)": -0.59, "rev-vdW-DF2": -0.49, "RPBE": -0.02}, "agreement": "The slab's 3 methods with dispersion agree on the sign, and span 0.12 eV, or 20% of r²SCAN+rVV10's value."}, {"quantity": "reaction energy", "definition": "The energy of the products apart less that of the reactants apart. It's negative where the step releases energy.", "eV": {"r²SCAN+rVV10": -0.43, "HSE06-D3(BJ)": -0.58, "rev-vdW-DF2": -0.4, "RPBE": -0.3}, "agreement": "The slab's 3 methods with dispersion agree on the sign, and span 0.18 eV, or 42% of r²SCAN+rVV10's value. RPBE, without dispersion, has the same sign as r²SCAN+rVV10.", "zero_point_term_to_add_eV": {"r²SCAN+rVV10": 0.05}}], "states": {"about": "All of these are r²SCAN+rVV10's, unless a key names another method. An atom's number is its place in the cell, and a bonded neighbour is any atom within about 1.3 times the sum of the covalent radii, which at a saddle can be a mere contact. Energies count from the surface before the step, with any arriving gas far away. Stiff vibrations are the harmonic ones above 1300 cm⁻¹, of the atoms around the reacting bonds alone. A slab's gap and edges are those of the whole thin slab at its k-points, surface states and underside included, so they aren't the material's own. Where a molecule has no bound empty level, its LUMO is a state of its box. The dipole is the whole cell's, and is positive where its positive end is on top. Bader's charges are from VASP's smooth valence density, in basins that critic2 found, and in tests lay up to 0.23 e from those of our DFT code (about 6% of Si's, and 10% of H's). ", "in_order": [{"state": "the surface before the step", "is": "a minimum", "lengths_Å": {"O118–In95": 2.34, "O118–In100": 2.29, "O118–In103": 2.29}, "stiff_vibrations_per_cm": [3777], "bonded_neighbours_Å": {"In95": "O114 2.12, O117 2.13, O82 2.19, O85 2.21, O72 2.26, O118 2.34", "In100": "O119 2.14, O120 2.15, O81 2.19, O83 2.21, O82 2.23, O118 2.29", "In103": "O88 2.13, O85 2.15, O115 2.15, O83 2.20, O118 2.29, Cl121 2.64", "O118": "H122 0.97, In100 2.29, In103 2.29, In95 2.34"}, "bader_charges_e": {"In95": 1.93, "In100": 1.93, "In103": 1.91, "O118": -1.32}, "gap_eV": {"r²SCAN+rVV10": 1.41, "HSE06-D3(BJ)": 2.38}, "band_edges_from_the_vacuum_eV": {"r²SCAN+rVV10": {"highest_filled": -6.49, "lowest_empty": -5.08}, "HSE06-D3(BJ)": {"highest_filled": -7.2, "lowest_empty": -4.82}}, "dipole_e_Å": -0.01}, {"state": "the arriving gas", "is": "a molecule of HCl", "lengths_Å": {"Cl123–H124": 1.28}, "stiff_vibrations_per_cm": [2979], "bonded_neighbours_Å": {"Cl123": "H124 1.28", "H124": "Cl123 1.28"}, "bader_charges_e": {"Cl123": -0.3, "H124": 0.3}, "homo_lumo_gap_eV": {"r²SCAN+rVV10": 7.79, "HSE06-D3(BJ)": 8.3}}, {"state": "the adsorbed complex", "is": "a minimum off the path, the lowest that was found with the gas whole, which may lie at another site", "energy_eV": -0.61, "lengths_Å": {"Cl123–H124": 1.38, "Cl123–In97": 2.8, "H124–Cl121": 1.84}, "bonded_neighbours_Å": {"In97": "O90 2.10, O114 2.11, O71 2.19, O91 2.22, O85 2.25, Cl123 2.80", "Cl121": "In103 2.79, In99 2.81", "Cl123": "H124 1.38, In97 2.80", "H124": "Cl123 1.38"}, "bader_charges_e": {"In97": 1.89, "Cl121": -0.65, "Cl123": -0.47, "H124": 0.41, "sum over the atoms from the gas": -0.06}, "gap_eV": {"r²SCAN+rVV10": 1.42, "HSE06-D3(BJ)": 2.39}, "dipole_e_Å": -0.01, "other_bonds_since_the_reactants": "In97–Cl123 formed"}, {"state": "the surface after the step", "is": "a minimum", "lengths_Å": {"In95–Cl123": 2.73}, "bonded_neighbours_Å": {"In95": "O114 2.11, O117 2.12, O82 2.19, O85 2.21, O72 2.24, Cl123 2.73", "In100": "O120 2.14, O119 2.14, O81 2.17, O83 2.20, O82 2.23, Cl123 2.66", "In103": "O88 2.11, O115 2.14, O85 2.15, O83 2.20, Cl123 2.65, Cl121 2.68", "Cl123": "In103 2.65, In100 2.66, In95 2.73"}, "bader_charges_e": {"In95": 1.9, "In100": 1.9, "In103": 1.88, "Cl123": -0.62}, "gap_eV": {"r²SCAN+rVV10": 1.43, "HSE06-D3(BJ)": 2.4}, "band_edges_from_the_vacuum_eV": {"r²SCAN+rVV10": {"highest_filled": -6.75, "lowest_empty": -5.32}, "HSE06-D3(BJ)": {"highest_filled": -7.48, "lowest_empty": -5.07}}, "dipole_e_Å": -0.26, "other_bonds_since_the_reactants": "In100–Cl123 and In103–Cl123 formed"}, {"state": "the leaving gas", "is": "a molecule of H₂O", "lengths_Å": {"O118–H124": 0.96}, "stiff_vibrations_per_cm": [1637, 3785, 3888], "bonded_neighbours_Å": {"O118": "H122 0.96, H124 0.96", "H124": "O118 0.96"}, "bader_charges_e": {"O118": -1.24, "H124": 0.62}, "homo_lumo_gap_eV": {"r²SCAN+rVV10": 7.2, "HSE06-D3(BJ)": 7.96}}]}, "structures": {"about": "Positions in Å of the reacting groups and the atoms that hold them, with the vacuum along +z. The minima and saddles are r²SCAN+rVV10's. The slab is periodic in its plane, so two bonded atoms may be printed a cell apart.", "the surface before the step": "O72 5.19 9.02 10.57; O81 8.82 13.34 11.88; O82 7.08 10.56 11.91; O83 5.49 13.28 11.99; O85 3.61 10.69 12.13; O88 1.90 13.18 12.21; In95 5.36 9.50 12.77; In100 7.22 12.45 13.09; In103 3.73 12.59 13.12; O114 3.82 8.23 13.48; O115 3.72 14.67 13.66; O117 6.92 8.32 13.62; O118 5.44 11.42 14.10; O119 7.22 14.39 13.98; O120 8.85 11.36 13.95; Cl121 1.97 11.60 14.82; H122 5.46 11.32 15.06", "the surface after the step": "O72 5.18 9.01 10.57; O81 8.83 13.35 11.87; O82 7.05 10.57 11.94; O83 5.49 13.25 12.03; O85 3.63 10.69 12.17; O88 1.89 13.19 12.19; In95 5.36 9.45 12.76; In100 7.25 12.47 13.08; In103 3.69 12.62 13.13; O114 3.81 8.21 13.48; O115 3.71 14.69 13.65; O117 6.93 8.30 13.60; O119 7.24 14.41 13.97; O120 8.88 11.37 13.93; Cl121 1.81 11.71 14.82; Cl123 5.43 11.37 14.69"}, "run_times": ["search for the lowest product with the learned potential PET-MAD and D3(BJ), 2 runs (122 to 124 atoms): 300 to 347 s each on 16 vCPUs (AMD EPYC).", "r²SCAN+rVV10 relaxation in VASP, with the learned potential PET-MAD choosing the steps (120 atoms): 1,173 s on 16 vCPUs (AMD EPYC).", "r²SCAN+rVV10 single point in VASP, after a rough start in RPBE, 14 runs (120 to 124 atoms): 491 to 773 s each on 32 vCPUs (AMD EPYC, Intel Xeon).", "r²SCAN+rVV10 relaxation of a molecule in VASP, with the learned potential PET-MAD choosing the steps, 2 runs (2 to 3 atoms): 57 to 119 s each on 8 vCPUs (AMD EPYC).", "r²SCAN+rVV10 single point of a molecule in VASP, after a rough start in RPBE, 2 runs (2 to 3 atoms): 91 to 98 s each on 8 vCPUs (AMD EPYC).", "r²SCAN+rVV10 relaxation in VASP, with the learned potential PET-MAD choosing the steps, 11 runs (121 to 124 atoms): 752 to 2,182 s each on 32 vCPUs (AMD EPYC, Intel Xeon).", "relaxations with the learned potential PET-MAD and D3(BJ), 2 runs (121 to 122 atoms): 136 to 161 s each on 8 vCPUs (AMD EPYC, Intel Xeon).", "search for the step's paths with the learned potential PET-MAD and D3(BJ), 2 runs (124 atoms): 6,135 to 14,543 s each on 16 vCPUs (AMD EPYC).", "starts for a second search with the learned potential PET-MAD and D3(BJ), 2 runs (124 atoms): 224 to 229 s each on 8 vCPUs (AMD EPYC).", "searches for saddles and their ends with a learned potential, and not DFT, 2 runs (124 atoms): 47 to 123 s each on one shared H100.", "single points on a second search's paths with the learned potential PET-MAD and D3(BJ), 2 runs (124 atoms): 50 to 66 s each on 4 vCPUs (AMD EPYC, Intel Xeon).", "r²SCAN+rVV10 search for saddles and their ends in VASP, with the learned potential PET-MAD choosing the steps, 2 runs (124 atoms): 9,159 to 11,316 s each on 32 vCPUs (AMD EPYC, Intel Xeon).", "r²SCAN+rVV10 relaxation in VASP, by BFGS steps, 2 runs (122 to 124 atoms): 2,327 to 3,166 s each on 32 vCPUs (AMD EPYC).", "first guesses at the step's saddles with the learned potential PET-MAD and D3(BJ) (124 atoms): 355 s on 16 vCPUs (AMD EPYC).", "relaxations with a learned potential, and not DFT (121 atoms): 23 s on one shared H100.", "checks of the proposed structures with the learned potential PET-MAD and D3(BJ) (124 atoms): 24 s on 8 vCPUs (Intel Xeon).", "rev-vdW-DF2 single point of a molecule in VASP, after a rough start in RPBE, 2 runs (2 to 3 atoms): 40 to 48 s each on 8 vCPUs (AMD EPYC).", "RPBE single point of a molecule in VASP, after a rough start in RPBE, 2 runs (2 to 3 atoms): 22 to 26 s each on 8 vCPUs (AMD EPYC).", "HSE06-D3(BJ) single point of a molecule in VASP, after a rough start in RPBE, 2 runs (2 to 3 atoms): 33 to 37 s each on 8 vCPUs (AMD EPYC).", "rev-vdW-DF2 single point in VASP, after a rough start in RPBE, 3 runs (121 to 124 atoms): 377 to 627 s each on 16 vCPUs (AMD EPYC).", "RPBE single point in VASP, after a rough start in RPBE, 3 runs (121 to 124 atoms): 435 to 512 s each on 16 vCPUs (AMD EPYC, Intel Xeon).", "HSE06-D3(BJ) single point in VASP, after a rough start in RPBE, 3 runs (121 to 124 atoms): 1,322 to 2,121 s each on 32 vCPUs (AMD EPYC, Intel Xeon).", "r²SCAN+rVV10 force constants by finite differences in VASP, 2 runs (121 to 122 atoms): 13,637 to 19,914 s each on 32 vCPUs (AMD EPYC, Intel Xeon).", "r²SCAN+rVV10 force constants by finite differences in VASP, 2 runs (2 to 3 atoms): 359 to 481 s each on 8 vCPUs (AMD EPYC)."]}